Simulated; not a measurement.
{"formula": "NaLuPdO3", "space_group": "C2/m", "property": "relaxed structure and formation energy", "method": {"name": "r²SCAN", "program": "dft", "known_error": "On oxides and halides in our tests, it missed measured formation enthalpies by 0.07 eV per atom and volumes by 1% on average. Its competing phases and elements may have used any of our builds. Put on one zero, their energies agreed within 0.13 meV per atom in nine of ten, but about one magnetic run in fifty ended in another state."}, "notes": ["A learned potential took the relaxation's first steps, and DFT finished it. No distortion of lower symmetry was looked for, except any that an order of spins or orbitals brings, so the crystal may be unstable against one.", "The hull is built from a list of measured and predicted phases of these elements, in the same method. Most of those were relaxed by a learned potential and then loosely by DFT, which in a few left the potential's cell as it was.", "In our tests the cohesive energies of 22 transition metals missed by 0.4 eV per atom on average, and a compound carries its elements' errors in proportion.", "A label such as O1 counts that element's sites, in the structure's order.", "Our list of phases has no other structure of this formula, so none was compared."], "caution": "Some of these results are doubtful; see the notes after them.", "structure": {"cell": {"a": 12.6, "b": 3.819, "c": 6.594, "beta": 104.91}, "sites": [["Na", "4i", 0.1527, 0, 0.0728], ["Lu", "4i", 0.1504, 0, 0.5824], ["Pd", "4i", 0.4954, 0, 0.7568], ["O", "4i", 0.005, 0, 0.296], ["O", "4i", 0.3271, 0, 0.6437], ["O", "4i", 0.3397, 0, 0.2073]], "relaxed_in": "r²SCAN", "before_relaxation": {"source": "a guess, made by putting other elements into a structure that a learned potential had relaxed, and scaling its cell", "space_group": "C2/m", "cell": {"a": 12.924, "b": 3.867, "c": 6.716, "beta": 105.9}, "sites": [["Na", "4i", 0.1491, 0, 0.0753], ["Lu", "4i", 0.1504, 0, 0.5939], ["Pd", "4i", 0.4956, 0, 0.7603], ["O", "4i", 0.0074, 0, 0.2823], ["O", "4i", 0.3333, 0, 0.6529], ["O", "4i", 0.343, 0, 0.1845]]}}, "values": {"formation_energy_eV_per_atom": -2.148, "energy_above_hull_meV_per_atom": 110, "cohesive_energy_eV_per_atom": 5.15, "band_gap_eV": 0.95, "gap_is_direct": false, "least_direct_gap_eV": 1.25, "density_g_per_cm3": 7.63, "volume_Å3_per_atom": 12.78, "magnetic_order": "none", "dimensions_of_bonding": 3, "is_polar": false, "nearest_neighbours_Å": {"Pd–O": 1.94, "Lu–O": 2.16, "Na–O": 2.29}, "neighbours": {"Na": "7 O (1 at 2.29 and 6 at 2.64 to 2.72 Å)", "Lu": "7 O at 2.16 to 2.48 Å", "Pd": "4 O (2 at 1.94, 1 at 2.03 and 1 at 2.06 Å) [PdO₄ square]", "O1": "2 Pd at 1.94 Å (159° apart), 2 Lu at 2.27 and 2.30 Å and 2 Na at 2.65 and 2.72 Å", "O2": "1 Pd at 2.06 Å, 3 Lu (1 at 2.16 and 2 at 2.48 Å) and 2 Na at 2.64 Å", "O3": "1 Pd at 2.03 Å, 3 Na (1 at 2.29 and 2 at 2.68 Å) and 2 Lu at 2.34 Å"}, "shortest_distances_of_other_pairs_Å": {"Na–Pd": 3.08, "Lu–Pd": 3.15, "Pd–Pd": 3.18, "Na–Lu": 3.23, "Na–Na": 3.43, "Lu–Lu": 3.54}, "lowest_mixture_of_other_formulas": [{"formula": "NaLuO2", "space_group": "R-3m", "share_of_atoms": 0.556, "formation_energy_eV_per_atom": -3.062, "structure_is_from": "the Materials Project"}, {"formula": "NaLuPd6O8", "space_group": "Pm-3", "share_of_atoms": 0.444, "formation_energy_eV_per_atom": -1.252, "structure_is_from": "the Materials Project"}], "energy_above_that_mixture_meV_per_atom": 110}, "notes_on_the_results": {"notes": ["Through its 7 O, Na shares faces with 2 Lu, edges with 5 Na, 2 Lu and 4 Pd, and corners with 6 Lu and 1 Pd. Through its 7 O, Lu shares faces with 2 Na, edges with 2 Na, 5 Lu and 4 Pd, and corners with 6 Na and 1 Pd. Through its 4 O, Pd shares edges with 4 Na and 4 Lu, and corners with 1 Na, 1 Lu and 2 Pd (Pd–O–Pd 159°).", "The formation energy is relative to bcc Na, hcp Lu (ferromagnetic in r²SCAN, unlike the real metal; the moments lower that metal by about 25 meV per Lu atom), fcc Pd (ferromagnetic in r²SCAN, unlike the real metal; the moments lower that metal by about 10 meV per Pd atom) and O₂ molecules.", "No moments survive from a start with parallel spins.", "The band gap is indirect, from a point near k = (0.77, 0.27, −0.01) to Γ. The least direct gap lies at Γ. Here k is in the reciprocal axes of the conventional cell.", "In our tests on compounds of Rh, Ir, Pd, Pt or Au with oxygen or a halogen, so narrow a gap in r²SCAN was typically 45 to 65% narrower than HSE06's, which may itself be too wide."]}, "run_times": {"relaxation_and_ground_state": ["The learned potential PET-MAD, first guess at the structure, which DFT may not use (12 atoms): 23 s on 4 vCPUs (Intel Xeon).", "r²SCAN single point, 3 runs (12 atoms): from 18 s (72 k-points, spin-polarised) to 38 s (240 k-points) on 4 vCPUs (Intel Xeon), summing to 83 s.", "r²SCAN relaxation (12 atoms, 128 k-points, 7 steps): 5 s on 16 vCPUs (AMD EPYC).", "r²SCAN single point with band energies (12 atoms, 144 k-points, bands at 239 k-points): 15 s on 16 vCPUs (Intel Xeon).", "r²SCAN single point with band energies (12 atoms, 144 k-points, bands at 20 k-points): 31 s on 4 vCPUs (Intel Xeon).", "Together these used 14 vCPU-minutes."]}}